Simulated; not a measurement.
{"formula": "NdGaO3", "space_group": "Pnma", "property": "relaxed structure and ground state", "method": {"name": "revPBE", "program": "our DFT code", "in_general": "The crystal is relaxed with density functional theory in our DFT code, a plane-wave PAW code, using revPBE, a GGA functional, with spin. DFT starts from a learned potential's guess (PET-MAD or PET-OMat) where that lies near the starting structure, and from the starting structure too where the guess goes far. A few collinear magnetic orders are tried wherever a moment survives, and the relaxation keeps the starting symmetry unless such an order lowers it. All this is at 0 K, for perfectly ordered crystals, without zero-point energy, spin–orbit coupling, a Hubbard U or long-range dispersion forces.", "caveats": ["Holding 4f in the core can leave false steps in formation energy against La and Lu, which keep it in the valence. We haven't measured them in revPBE. A frozen 4f shell overstates the lanthanides' contraction. In our r²SCAN tests against measured cells, insulators' volumes were typically 2% too large with Pr or Nd and 1 to 2% too small with Dy to Tm, against 0.5% too large with Y, La or Lu.", "Our PAW files hold the 4f electrons of Nd in the core, as those of a trivalent ion, so its 4f moments and levels are left out unless a method treats that shell by name."]}, "notes": ["Nd is calculated as trivalent, with its 4f electrons held in the core, so their moment and levels are left out. Its PAW file is pslibrary's, regenerated by Quantum ESPRESSO 7.5's atomic code with an added f projector that was set by agreement with VASP.", "Holding 4f in the core can leave false steps in formation energy against La and Lu, which keep it in the valence. We haven't measured them in revPBE. A frozen 4f shell overstates the lanthanides' contraction. In our r²SCAN tests against measured cells, insulators' volumes were typically 2% too large with Pr or Nd and 1 to 2% too small with Dy to Tm, against 0.5% too large with Y, La or Lu."], "values": {"volume_Å3_per_atom": 12.23, "density_g_per_cm3": 7.11, "formation_energy_eV_per_atom": -2.434, "band_gap_eV": 3.29, "least_direct_gap_eV": 3.39, "magnetic_order_without_4f_moments": "none"}, "structure": {"cell": {"a": 5.665, "b": 7.854, "c": 5.499}, "sites": [["Nd", "4c", 0.0539, 0.25, 0.4863], ["Ga", "4a", 0, 0, 0], ["O", "4c", 0.4761, 0.25, 0.5886], ["O", "8d", 0.2055, 0.5472, 0.7076]], "relaxed_in": "revPBE", "starting_structure": "a measured one from the Crystallography Open Database", "before_relaxation": {"space_group": "Pnma", "cell": {"a": 5.495, "b": 7.687, "c": 5.418}, "sites": [["Nd", "4c", 0.0427, 0.25, 0.4909], ["Ga", "4a", 0, 0, 0], ["O", "4c", 0.4819, 0.25, 0.5803], ["O", "8d", 0.2092, 0.5426, 0.7098]]}}, "measured": ["Measured at an unlisted temperature: a = 5.495 Å, b = 7.687 Å and c = 5.418 Å (Vasylechko et al., Journal of Alloys and Compounds 297, 46, 2000; COD 1522094). The relaxed volume is 6.9% larger. In the measured cell, the relaxed fractional coordinates put every atom within 0.07 Å of its measured place."], "notes_on_the_results": {"notes": ["Relaxed NdGaO₃: space group Pnma, 20 atoms in the primitive cell, 12.23 Å³ per atom, 7.11 g/cm³", "Neighbours: Nd has 8 O at 2.38 to 2.77 Å [1 more O at 3.19 Å]. Ga has 6 O (2 at 2.02, 2 at 2.03 and 2 at 2.05 Å) [GaO₆ octahedron]. O1 has 2 Ga at 2.03 Å (151° apart) and 2 Nd at 2.38 and 2.46 Å. O2 has 2 Ga at 2.02 and 2.05 Å (151° apart) and 3 Nd (1 at 2.42, 1 at 2.60 and 1 at 2.77 Å). The shortest Nd–Ga distance is 3.20 Å, Nd–Nd 3.84 Å and Ga–Ga 3.93 Å.", "Formation energy: −2.434 eV per atom, from double hcp Nd (space group P6_3/mmc), α-Ga (space group Cmce) and O₂ molecules.", "Magnetism: no moments survive from a start with parallel spins. Nd's 4f moment is left out, since its 4f electrons are held in the core.", "Band gap (revPBE): 3.29 eV, indirect, from the zone-boundary point k = (0.5, 0, 0.5) to Γ. The least direct gap is 3.39 eV, at Γ. Here k is in the reciprocal axes of the conventional cell."]}, "run_times": {"this_calculation": ["The learned potential PET-OMat, first guess at the structure, which DFT may not use (20 atoms): 8 s on 4 vCPUs (AMD EPYC).", "Our DFT code, revPBE single point, 2 runs (20 atoms): 20 s (150 k-points) and 22 s (36 k-points, spin-polarised) on 4 vCPUs.", "Our DFT code, revPBE relaxation (20 atoms, 36 k-points, 7 steps): 53 s on 4 vCPUs (Intel Xeon).", "Our DFT code, revPBE single point with band energies, 2 runs (20 atoms, 36 k-points): 12 s (bands at 8 k-points) and 32 s (bands at 71 k-points) on 4 vCPUs (Intel Xeon).", "Together these used 9.8 vCPU-minutes."]}}